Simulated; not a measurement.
{"series": "A radical breaks one of a surface atom's bonds (the etchant: F; the surface: Si(110), with one F on each top Si atom; the site: 1; the atom's end groups at first: F; the atom that the radical attacks: the reacting one; the kind of bond: one to the solid; the earlier steps' gas: F₂)", "what_changes": "the number of earlier steps on that atom, and where an atom has unlike bonds the one that breaks", "about": "These values are gathered from the members' own records, and the series may have further members that aren't given here. A pair of members is compared in the methods that have both. The methods disagree on it if two put it in opposite orders, each by more than any stated margin, and it's otherwise too close to tell if one is within that margin. Signs are counted likewise. A percentage is null where the mean size is within the margin. Agreement between methods doesn't show that they're right.", "quantities": [{"quantity": "the largest rise on the whole way from the reactants to the products, any desorption included, in eV", "methods_and_checks": [{"for": ["0, (*Si)(*SiF)₂SiF, bond to *Si (a back bond)"], "about": "Plane-wave PAW DFT on slabs in the DFT code, with no zero-point terms. A learned potential proposed the structures, r²SCAN+rVV10 converged them, and any other method is a single point on those. For five abstractions of H from silanes and germane by H or Br atoms in the gas, whose measured activation energies are 0.03 to 0.22 eV, r²SCAN+rVV10 and HSE06-D3(BJ) gave no barrier, and CCSD(T) on r²SCAN+rVV10's paths was 67% too low, so all missed our mark. The highest step of one atom's removal didn't predict the measured activation energies of eight whole etches of Si and SiO₂, and missed our mark. Three of those, all by halogens or their atoms, had a stage for which no path to a stable product was found, and the other five were off by 0.8 eV on average (about 80%). RPBE has no dispersion term, so can put a state that dispersion binds, as it does a large adsorbed molecule, far too high. The methods' agreement is therefore also counted without it. A value “on a cluster” is a hybrid's on the slab, corrected to the named method on a cluster that is cut from it, and so isn't independent of that hybrid's."}, {"for": ["0, (*Si)(*SiF)₂SiF, bond to *SiF (a chain bond)", "2, (*Si)SiF₃, bond to *Si (a back bond)"], "about": "Plane-wave PAW DFT on slabs in the DFT code, with no zero-point terms. A learned potential proposed the structures, r²SCAN+rVV10 converged them, and any other method is a single point on those. For five abstractions of H from silanes and germane by H or Br atoms in the gas, whose measured activation energies are 0.03 to 0.22 eV, r²SCAN+rVV10 and HSE06-D3(BJ) gave no barrier, and CCSD(T) on r²SCAN+rVV10's paths was 67% too low, so all missed our mark. The highest step of one atom's removal didn't predict the measured activation energies of eight whole etches of Si and SiO₂, and missed our mark. Three of those, all by halogens or their atoms, had a stage for which no path to a stable product was found, and the other five were off by 0.8 eV on average (about 80%). RPBE has no dispersion term, so can put a state that dispersion binds, as it does a large adsorbed molecule, far too high. The methods' agreement is therefore also counted without it."}], "members": [{"member": "0, (*Si)(*SiF)₂SiF, bond to *Si (a back bond)", "note": "No saddle was found. Its own record lists a doubt.", "r²SCAN+rVV10": 0.0}, {"member": "0, (*Si)(*SiF)₂SiF, bond to *SiF (a chain bond)", "note": "No path was found. A search for the etchant's first reaction there has a record of its own."}, {"member": "2, (*Si)SiF₃, bond to *Si (a back bond)", "note": "No saddle was found. Its own record lists a doubt. Earlier steps left its group in a pit, and the value includes the relief of any strain there.", "r²SCAN+rVV10": 0.37, "HSE06-D3(BJ)": 0.26, "rev-vdW-DF2": 0.2, "RPBE": 0.0}]}, {"quantity": "the reaction energy, in eV", "methods_and_checks": [{"for": ["0, (*Si)(*SiF)₂SiF, bond to *Si (a back bond)"], "about": "Plane-wave PAW DFT on slabs in the DFT code, with no zero-point terms. A learned potential proposed the structures, r²SCAN+rVV10 converged them, and any other method is a single point on those. For five abstractions of H from silanes and germane by H or Br atoms in the gas, whose measured activation energies are 0.03 to 0.22 eV, r²SCAN+rVV10 and HSE06-D3(BJ) gave no barrier, and CCSD(T) on r²SCAN+rVV10's paths was 67% too low, so all missed our mark. The highest step of one atom's removal didn't predict the measured activation energies of eight whole etches of Si and SiO₂, and missed our mark. Three of those, all by halogens or their atoms, had a stage for which no path to a stable product was found, and the other five were off by 0.8 eV on average (about 80%). RPBE has no dispersion term, so can put a state that dispersion binds, as it does a large adsorbed molecule, far too high. The methods' agreement is therefore also counted without it. A value “on a cluster” is a hybrid's on the slab, corrected to the named method on a cluster that is cut from it, and so isn't independent of that hybrid's."}, {"for": ["0, (*Si)(*SiF)₂SiF, bond to *SiF (a chain bond)", "2, (*Si)SiF₃, bond to *Si (a back bond)"], "about": "Plane-wave PAW DFT on slabs in the DFT code, with no zero-point terms. A learned potential proposed the structures, r²SCAN+rVV10 converged them, and any other method is a single point on those. For five abstractions of H from silanes and germane by H or Br atoms in the gas, whose measured activation energies are 0.03 to 0.22 eV, r²SCAN+rVV10 and HSE06-D3(BJ) gave no barrier, and CCSD(T) on r²SCAN+rVV10's paths was 67% too low, so all missed our mark. The highest step of one atom's removal didn't predict the measured activation energies of eight whole etches of Si and SiO₂, and missed our mark. Three of those, all by halogens or their atoms, had a stage for which no path to a stable product was found, and the other five were off by 0.8 eV on average (about 80%). RPBE has no dispersion term, so can put a state that dispersion binds, as it does a large adsorbed molecule, far too high. The methods' agreement is therefore also counted without it."}], "members": [{"member": "0, (*Si)(*SiF)₂SiF, bond to *Si (a back bond)", "note": "Its own record lists a doubt.", "r²SCAN+rVV10": -3.58, "CCSD(T) on a cluster": -3.42, "HSE06-D3(BJ)": -3.32, "rev-vdW-DF2": -3.67, "RPBE": -3.21, "ωB97M-V on a cluster": -3.45}, {"member": "0, (*Si)(*SiF)₂SiF, bond to *SiF (a chain bond)", "note": "Its own record lists a doubt. A search for the etchant's first reaction there has a record of its own. It ends as Si49–F85–Si58, with the radical bridging the two atoms whose bond has parted.", "r²SCAN+rVV10": -2.93, "HSE06-D3(BJ)": -2.58, "rev-vdW-DF2": -3.04, "RPBE": -2.32}, {"member": "2, (*Si)SiF₃, bond to *Si (a back bond)", "note": "Its own record lists a doubt. Earlier steps left its group in a pit, and the value includes the relief of any strain there.", "r²SCAN+rVV10": -5.24, "HSE06-D3(BJ)": -5.27, "rev-vdW-DF2": -5.57, "RPBE": -6.58}], "agreement": {"margin": 0.03, "all methods but CCSD(T) on a cluster and RPBE and ωB97M-V on a cluster": {"on_each_member's_sign": {"agree": 3, "disagree": 0}, "on_each_pair's_order": {"agree": 3, "disagree": 0}}, "all methods": {"on_each_member's_sign": {"agree": 3, "disagree": 0}, "on_each_pair's_order": {"agree": 3, "disagree": 0}}, "HSE06-D3(BJ) against r²SCAN+rVV10": {"on_each_member's_sign": {"agree": 3, "disagree": 0}, "on_each_pair's_order": {"agree": 3, "disagree": 0}, "mean_difference": 0.193, "mean_absolute_difference_as_percent_of_the_mean_size": 5.4, "mean_absolute_difference_in_changes_between_members_as_percent_of_their_mean_size": 16.5}, "rev-vdW-DF2 against r²SCAN+rVV10": {"on_each_member's_sign": {"agree": 3, "disagree": 0}, "on_each_pair's_order": {"agree": 3, "disagree": 0}, "mean_difference": -0.177, "mean_absolute_difference_as_percent_of_the_mean_size": 4.5, "mean_absolute_difference_in_changes_between_members_as_percent_of_their_mean_size": 10.4}, "RPBE against r²SCAN+rVV10": {"on_each_member's_sign": {"agree": 3, "disagree": 0}, "on_each_pair's_order": {"agree": 3, "disagree": 0}, "mean_difference": -0.12, "mean_absolute_difference_as_percent_of_the_mean_size": 19.7, "mean_absolute_difference_in_changes_between_members_as_percent_of_their_mean_size": 84.4}}}]}